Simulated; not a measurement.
{"formula": "Ba3Pd2In", "space_group": "P2_1/c", "property": "Bader charges", "method": {"name": "r²SCAN, with Bader's analysis of the density", "program": "our DFT code", "known_error": "In our tests on over 100 crystals, our DFT code's and VASP's mean charges of an element differed by 0.01 e in the median, and by about 0.3 e at most, in perchlorates, where our DFT code's match a calculation with all the electrons."}, "notes": ["Sites are numbered by element in the order of the structure's list, and are given only where an element's atoms differ by 0.05 e or more.", "A Bader charge is not an oxidation state: in a salt it's usually smaller, and in an alloy it also counts how the atoms share the space.", "Our own script averages the atoms' charges, and gives any maximum of the density on a bond between two like atoms of a non-metal or metalloid to those atoms.", "Electrons between the atoms, as in an electride, count as an atom's unless the density has a maximum there."], "caution": "The crystal's structure or ground state is in some doubt; see the notes after the results.", "values": {"mean_charges_e": {"Ba": 1.09, "Pd": -1.42, "In": -0.44}, "charges_of_unlike_sites_e": {"Ba1": 1.12, "Ba2": 1.09, "Ba3": 1.06, "Pd1": -1.55, "Pd2": -1.29}, "mean_basin_volumes_Å3": {"Ba": 33.4, "Pd": 37.0, "In": 38.5}}, "structure": {"cell": {"a": 10.1, "b": 8.725, "c": 13.127, "beta": 132.65}, "sites": [["Ba", "4e", 0.2044, 0.1676, 0.15], ["Ba", "4e", 0.2488, 0.5125, 0.9716], ["Ba", "4e", 0.2549, 0.525, 0.3988], ["Pd", "4e", -0.0338, 0.2089, 0.8172], ["Pd", "4e", 0.467, 0.471, 0.2831], ["In", "4e", 0.3449, 0.7327, 0.7368]], "relaxed_in": "r²SCAN", "starting_structure": "a calculated one from the Alexandria database"}, "ground_state": {"method": "r²SCAN", "program": "our DFT code", "energy_above_hull_meV_per_atom": 42, "magnetic_order": "none"}, "notes_on_the_results": {"notes": ["The remaining notes are on the crystal's structure and ground state.", "The crystal's relaxation moved far from the starting structure."]}, "run_times": {"this_property": ["Our DFT code, r²SCAN single point with Bader charges (24 atoms, 120 k-points): 1.9 min on 16 vCPUs (Intel Xeon)."]}}